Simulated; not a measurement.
{"formula": "Zr2In", "space_group": "C2/m", "property": "electric field gradients and quadrupole couplings", "method": {"name": "r²SCAN", "program": "dft", "known_error": "In our tests on 74 crystals, 83 quadrupole couplings of various elements lay typically 10% from the measured ones, and within 25% four times in five, though small ones can be far off."}, "notes": ["The gradients are for atoms at rest. Vzz is the tensor's principal value of largest size. A coupling is the size of eQVzz/h, for the isotope's tabulated quadrupole moment Q (Stone, IAEA, INDC(NDS)-0833, 2021). A site's number counts its element's sites in the structure's order.", "Spin–orbit coupling is left out, which can move the gradients at and beside In. In our tests it moved some heavy elements' by next to nothing, and Bi's in Bi₂Se₃ by over half."], "caution": "Some of these results are doubtful; see the notes after them.", "structure": {"cell": {"a": 11.973, "b": 3.283, "c": 7.172, "beta": 104.76}, "sites": [["Zr", "4i", 0.1432, 0, 0.0332], ["Zr", "4i", 0.1892, 0, 0.627], ["In", "4i", 0.4706, 0, 0.6993]], "relaxed_in": "r²SCAN", "starting_structure": "a calculated one from the Alexandria database"}, "values": {"sites": {"Zr1": {"Vzz_1e21_V_per_m2": 4.4, "asymmetry": 0.58, "isotope": "91Zr", "quadrupole_coupling_size_MHz": 18.7, "highest_NQR_line_MHz": 5.31}, "Zr2": {"Vzz_1e21_V_per_m2": 4.73, "asymmetry": 0.93, "isotope": "91Zr", "quadrupole_coupling_size_MHz": 20.1, "highest_NQR_line_MHz": 5.39}, "In": {"Vzz_1e21_V_per_m2": 8.08, "asymmetry": 0.8, "Vzz_axis": "along b (towards a neighbouring In)", "isotope": "115In", "quadrupole_coupling_size_MHz": 151, "highest_NQR_line_MHz": 23.8}}}, "ground_state": {"method": "r²SCAN", "program": "dft", "energy_above_hull_meV_per_atom": 49, "magnetic_order": "none"}, "notes_on_the_results": {"notes": ["By Löwdin's projections, In's p orbital along the axis of Vzz holds 0.74 electrons, and the two across it 0.88 each on average. These counts move charge from anions to cations, so they compare only between sites with like neighbours, and to about 0.03 electron. In our tests an imbalance of under 0.2 electron followed the gradient poorly.", "At Zr1 and Zr2, a coarser mesh of k-points may change the gradient by up to a quarter, or by 0.04 × 10²¹ V/m² where it is small.", "Where the asymmetry is near 1, Vzz's sign and axis say little.", "The remaining notes are on the crystal's structure and ground state.", "Another structure of this formula, one built by analogy in space group P6_3/mmc, lies 40 meV per atom below the crystal."]}, "run_times": {"this_property": ["r²SCAN single point with electric field gradients, 2 runs (6 atoms): 22 s (3,240 k-points) and 26 s (1,536 k-points) on 16 vCPUs (Intel Xeon).", "r²SCAN single point (6 atoms, 768 k-points): 15 s on 16 vCPUs (Intel Xeon).", "Together these used 17 vCPU-minutes."]}}